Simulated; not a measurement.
{"material": "amorphous SiO₂/largely crystalline HfO₂ with an oxide layer of B, at 3.6×10¹⁴ cations/cm²", "family": "thinner and thicker dipole layers between amorphous silica and largely crystalline hafnia", "design": {"dopant": "B", "codopant": null, "share": 50, "cations": 4}, "added_cations_1e14_per_cm2": {"B": 3.63}, "method": "Learned potentials made this structure. NEP89 quenched the two films, and PET-MAD relaxed them, and then, with every mass set to 25 u, melted the middle of the stack at 5000 K, held it at 3200 K for 4.5 ps, cooled it to 1400 K in 9 ps and then to 100 K, and relaxed it. r²SCAN at 500 eV (PAW, Γ point, dipole correction) then relaxed it for up to 12 steps, towards 0.12 eV/Å. Atoms tagged 0 stayed where the potentials put them, and those tagged 2 moved as one body. The undoped stacks' and crystalline oxides' values were calculated beforehand in the DFT code, with the same PAW files. A threshold shift is the vacuum step of a blank, which is the same stack with a layer of HfO₂, less this stack's. The blank's layer has as many cations as this one. What HSE06 adds to the blank is taken from a blank with eight. No cell was tested for whether bonds still join the silica to the hafnia.", "check_against_measurements": "At this dose the method failed its check. With La, Al and Y, mean shifts from the blank were 0.165 V off, where predicting no shift gives 0.166, though the three came out in the measured order. From the stack with no layer, which wasn't the check's zero, they were 0.05 V off. The measured values were interpolated or scaled from other doses, and the other elements and quantities are unchecked at this one. No measured shift was compared for B.", "limits": "There is no silicon channel, gate metal or fixed charge, and the layer was put at the interface by hand. The potentials have no explicit long-range electrostatics. PET-MAD's energies favour large dipoles more than r²SCAN's do, so it probably exaggerates differences between layers. The slab's free faces can set its gap. The melt's height is fixed by an assumed volume for each oxide, which the added thickness mostly repeats.", "note": "This is one small glass. Its step scatters from glass to glass by 0.6 to 1.2 V, depending on the layer, so only the mean of many is a prediction. A state's shares are as the DFT code divides it among the atoms, and another division would give other shares.", "zero_of_the_shifts": "The blank only adds HfO₂ to HfO₂, which should shift nothing, yet its vacuum step lies 0.21 ± 0.05 V from that of the stack with no layer, for an unknown cause. So the zero of these shifts is unsure by about that much, and those from the blank were mostly more negative than the measured ones. This layer's mean shift is negative from the blank and positive from the stack with no layer, so the calculation doesn't show which way it moves a threshold.", "threshold_shift_of_all_cells_V": {"mean": -0.098, "standard_error": 0.08, "cells": 127, "mean_from_the_stack_with_no_layer": 0.111}, "r2SCAN": {"vacuum_step_hafnia_less_silica_eV": -0.917, "slab_gap_eV": 3.753, "highest_filled_state_shares": {"O": 0.94, "Si": 0.0, "Hf": 0.04, "B": 0.02}, "lowest_empty_state_shares": {"O": 0.38, "Si": 0.0, "Hf": 0.62, "B": 0.0}, "threshold_shift_V": -0.464, "largest_force_left_eV_per_angstrom": 0.068, "dopants": {"B": {"effective_coordination_number": 2.97, "oxygen_bond_angstrom": 1.37, "share_of_its_oxygens_on_Si": 0.36, "share_of_its_oxygens_on_Hf": 0.55}}, "Si_O_Si_bridges": 44, "oxygens_on_one_Si": 8, "O_O_bonds": 0}, "structure_from_the_learned_potentials": {"cell_angstrom": [10.5, 10.5, 28.0], "elements": "O O Si O O O O O O O Si O O O Si Si O O Si Si O O Si Si O O Si O Si Si O Si Si Si Si Si O Si Si O Si O Si O O O O O Si O O O O O O Si O O O O O O O Si O O Si O O O O O Hf O O Hf O O O O O Hf Hf Hf O Hf O O O O Hf O O O Hf O O Hf Hf O O O O O O O Hf O O O Hf Hf Hf O O O O O O O O Hf O O O Hf Hf Hf O Hf O Hf O O Hf O O O O Hf Hf Hf O O B O B O O B B O O O", "tags": "0101110100101101000010010111110001110000000001010000111101111101111110002112122122111122222122111122112112122111211221212211211212222112112212211111111111", "positions_angstrom": [[8.918, 8.432, 8.548], [3.633, 0.22, 12.769], [9.775, 1.052, 7.314], [8.037, 10.162, 10.28], [8.943, 0.178, 15.333], [5.698, 0.452, 11.206], [4.837, 8.443, 8.146], [8.567, 4.547, 14.587], [6.283, 1.078, 8.762], [0.777, 1.049, 6.727], [5.497, 7.664, 13.305], [5.702, 6.305, 5.718], [0.316, 9.86, 10.345], [4.833, 6.596, 10.138], [7.134, 6.383, 6.59], [10.272, 10.224, 14.445], [3.78, 4.45, 5.463], [2.109, 9.531, 5.602], [1.842, 8.138, 6.444], [5.511, 2.351, 8.116], [6.742, 8.19, 14.196], [2.535, 3.349, 7.416], [4.111, 5.93, 6.113], [7.757, 3.789, 10.441], [6.579, 3.515, 7.893], [9.418, 9.043, 13.566], [0.584, 0.984, 10.049], [4.212, 4.513, 11.835], [9.863, 7.817, 12.545], [9.302, 9.19, 9.972], [4.159, 5.885, 7.737], [8.142, 3.76, 7.616], [2.794, 3.078, 8.986], [0.659, 2.343, 12.732], [2.635, 4.26, 11.685], [9.05, 4.793, 13.107], [8.94, 2.442, 7.015], [2.239, 0.499, 6.3], [9.228, 8.556, 6.957], [8.087, 7.658, 6.188], [5.133, 6.892, 8.58], [8.111, 5.044, 6.59], [3.501, 2.99, 6.152], [4.367, 2.756, 9.185], [4.866, 2.257, 6.642], [8.508, 4.362, 11.709], [2.849, 6.98, 5.794], [6.374, 4.597, 10.439], [3.508, 9.333, 8.475], [3.264, 0.193, 7.581], [6.653, 6.576, 8.132], [2.259, 8.384, 8.012], [9.257, 8.015, 11.081], [1.911, 5.539, 12.338], [0.079, 1.866, 11.301], [4.427, 10.013, 11.539], [0.204, 7.961, 6.5], [2.328, 4.191, 10.07], [7.556, 2.219, 10.689], [5.942, 6.288, 12.54], [5.016, 8.62, 12.102], [0.282, 1.072, 13.686], [8.663, 4.085, 9.126], [6.916, 0.813, 10.239], [3.614, 9.732, 10.093], [9.296, 6.395, 13.049], [5.34, 5.513, 11.251], [1.918, 1.712, 9.46], [10.424, 3.751, 13.228], [9.102, 10.183, 6.705], [2.8, 1.732, 5.369], [9.939, 0.973, 8.934], [10.352, 7.994, 22.204], [4.891, 7.952, 18.672], [6.987, 7.608, 17.015], [6.852, 2.747, 22.206], [0.172, 5.628, 16.899], [1.605, 4.04, 22.578], [3.352, 1.271, 20.817], [4.184, 7.488, 14.283], [10.35, 9.246, 20.62], [3.352, 2.745, 22.204], [7.918, 8.881, 15.616], [10.456, 9.545, 18.445], [0.091, 0.663, 17.24], [10.481, 4.34, 15.39], [8.602, 1.601, 22.631], [3.352, 6.522, 20.819], [6.853, 6.521, 20.818], [8.6, 9.29, 22.578], [8.602, 5.409, 21.106], [5.23, 0.05, 18.866], [10.353, 6.524, 20.815], [1.601, 1.599, 22.629], [1.954, 1.534, 16.638], [1.473, 3.134, 15.583], [6.915, 5.222, 16.955], [10.319, 4.127, 18.496], [3.352, 7.995, 22.206], [5.102, 1.599, 22.63], [1.703, 10.383, 19.072], [8.622, 5.204, 19.029], [10.351, 1.273, 20.818], [5.073, 6.412, 16.183], [0.975, 7.65, 12.653], [5.102, 6.849, 22.63], [5.122, 0.984, 16.778], [6.851, 9.245, 20.622], [10.351, 3.996, 20.624], [0.89, 9.31, 15.164], [6.505, 9.015, 18.568], [8.604, 1.43, 17.349], [6.853, 7.994, 22.205], [1.348, 8.073, 18.124], [9.592, 8.383, 16.801], [5.098, 4.04, 22.579], [8.598, 4.041, 22.58], [3.389, 10.365, 17.028], [6.852, 1.272, 20.818], [3.02, 7.559, 16.379], [8.604, 6.849, 22.631], [5.102, 0.159, 21.105], [6.86, 10.151, 16.8], [2.172, 2.887, 12.438], [3.352, 3.995, 20.62], [3.168, 3.936, 18.596], [7.008, 3.993, 18.477], [1.601, 0.16, 21.103], [5.074, 4.671, 18.94], [5.102, 5.41, 21.106], [5.101, 9.289, 22.579], [8.6, 0.16, 21.105], [6.852, 3.994, 20.622], [8.54, 10.285, 18.853], [3.188, 8.978, 18.419], [1.6, 9.29, 22.576], [1.67, 5.206, 19.012], [8.696, 2.624, 18.924], [3.352, 9.244, 20.621], [10.352, 2.745, 22.206], [0.936, 7.498, 16.198], [1.601, 5.41, 21.106], [1.601, 6.849, 22.63], [5.004, 0.684, 14.799], [3.78, 0.645, 14.12], [6.688, 2.284, 17.286], [1.384, 6.446, 13.194], [3.813, 2.491, 17.248], [2.701, 1.044, 14.809], [4.096, 7.181, 15.62], [6.325, 6.387, 16.724], [1.481, 2.783, 18.332], [1.117, 6.159, 14.527], [9.557, 3.178, 16.745]]}, "structure_after_r2SCAN": {"cell_angstrom": [10.5, 10.5, 28.0], "elements": "O O Si O O O O O O O Si O O O Si Si O O Si Si O O Si Si O O Si O Si Si O Si Si Si Si Si O Si Si O Si O Si O O O O O Si O O O O O O Si O O O O O O O Si O O Si O O O O O Hf O O Hf O O O O O Hf Hf Hf O Hf O O O O Hf O O O Hf O O Hf Hf O O O O O O O Hf O O O Hf Hf Hf O O O O O O O O Hf O O O Hf Hf Hf O Hf O Hf O O Hf O O O O Hf Hf Hf O O B O B O O B B O O O", "tags": "0101110100101101000010010111110001110000000001010000111101111101111110002112122122111122222122111122112112122111211221212211211212222112112212211111111111", "positions_angstrom": [[8.918, 8.432, 8.548], [3.678, 0.141, 12.762], [9.775, 1.052, 7.314], [8.042, 10.146, 10.279], [9.142, 0.151, 15.265], [5.703, 0.484, 11.192], [4.837, 8.443, 8.146], [8.733, 4.538, 14.59], [6.283, 1.078, 8.762], [0.777, 1.049, 6.727], [5.634, 7.682, 13.23], [5.702, 6.305, 5.718], [0.335, 9.856, 10.326], [4.849, 6.576, 10.134], [7.134, 6.383, 6.59], [10.468, 10.175, 14.395], [3.78, 4.45, 5.463], [2.109, 9.531, 5.602], [1.842, 8.138, 6.444], [5.511, 2.351, 8.116], [6.897, 8.209, 14.088], [2.535, 3.349, 7.416], [4.111, 5.93, 6.113], [7.803, 3.769, 10.458], [6.579, 3.515, 7.893], [9.575, 8.991, 13.541], [0.601, 0.976, 10.027], [4.293, 4.476, 11.795], [9.986, 7.774, 12.489], [9.315, 9.186, 9.968], [4.159, 5.885, 7.737], [8.142, 3.76, 7.616], [2.794, 3.078, 8.986], [0.772, 2.304, 12.678], [2.722, 4.234, 11.647], [9.175, 4.752, 13.098], [8.94, 2.442, 7.015], [2.239, 0.499, 6.3], [9.228, 8.556, 6.957], [8.087, 7.658, 6.188], [5.133, 6.892, 8.58], [8.111, 5.044, 6.59], [3.501, 2.99, 6.152], [4.367, 2.756, 9.185], [4.866, 2.257, 6.642], [8.563, 4.287, 11.743], [2.849, 6.98, 5.794], [6.441, 4.598, 10.426], [3.508, 9.333, 8.475], [3.264, 0.193, 7.581], [6.653, 6.576, 8.132], [2.259, 8.384, 8.012], [9.305, 8.001, 11.065], [2.012, 5.51, 12.29], [0.11, 1.867, 11.274], [4.475, 9.991, 11.51], [0.204, 7.961, 6.5], [2.343, 4.202, 10.05], [7.597, 2.199, 10.679], [6.031, 6.274, 12.503], [5.148, 8.616, 12.013], [0.469, 1.012, 13.615], [8.663, 4.085, 9.126], [6.93, 0.81, 10.231], [3.626, 9.724, 10.087], [9.445, 6.343, 12.98], [5.403, 5.502, 11.231], [1.93, 1.704, 9.439], [10.552, 3.706, 13.198], [9.102, 10.183, 6.705], [2.8, 1.732, 5.369], [9.939, 0.973, 8.934], [10.575, 7.901, 22.122], [5.123, 7.896, 18.574], [7.193, 7.574, 16.893], [7.075, 2.653, 22.124], [0.392, 5.57, 16.843], [1.828, 3.947, 22.496], [3.575, 1.178, 20.734], [4.326, 7.525, 14.213], [10.573, 9.153, 20.538], [3.575, 2.652, 22.122], [8.116, 8.843, 15.508], [10.66, 9.479, 18.378], [0.276, 0.603, 17.191], [10.676, 4.282, 15.354], [8.825, 1.508, 22.548], [3.575, 6.429, 20.736], [7.076, 6.428, 20.736], [8.823, 9.196, 22.496], [8.825, 5.316, 21.023], [5.463, -0.011, 18.794], [10.576, 6.431, 20.732], [1.824, 1.506, 22.546], [2.158, 1.45, 16.649], [1.662, 3.089, 15.615], [7.086, 5.192, 16.895], [10.542, 4.041, 18.43], [3.575, 7.902, 22.123], [5.324, 1.506, 22.548], [1.925, 10.318, 18.975], [8.852, 5.12, 18.945], [10.574, 1.179, 20.736], [5.281, 6.396, 16.048], [1.097, 7.627, 12.56], [5.326, 6.756, 22.548], [5.332, 0.929, 16.686], [7.074, 9.152, 20.54], [10.574, 3.903, 20.542], [1.089, 9.259, 15.098], [6.729, 8.974, 18.481], [8.792, 1.367, 17.291], [7.076, 7.901, 22.123], [1.547, 8.014, 18.06], [9.783, 8.333, 16.725], [5.321, 3.947, 22.497], [8.821, 3.948, 22.498], [3.628, 10.288, 16.968], [7.075, 1.179, 20.736], [3.21, 7.494, 16.325], [8.827, 6.756, 22.548], [5.325, 0.066, 21.023], [7.071, 10.118, 16.702], [2.278, 2.84, 12.369], [3.575, 3.902, 20.538], [3.392, 3.879, 18.516], [7.221, 3.94, 18.386], [1.824, 0.066, 21.021], [5.295, 4.608, 18.868], [5.325, 5.316, 21.024], [5.324, 9.196, 22.496], [8.823, 0.067, 21.023], [7.074, 3.901, 20.54], [8.738, 10.199, 18.778], [3.407, 8.893, 18.345], [1.823, 9.197, 22.494], [1.893, 5.137, 18.927], [8.909, 2.536, 18.863], [3.575, 9.151, 20.539], [10.575, 2.652, 22.124], [1.121, 7.438, 16.151], [1.824, 5.317, 21.024], [1.824, 6.756, 22.548], [5.161, 0.62, 14.708], [3.909, 0.584, 14.089], [6.888, 2.24, 17.208], [1.509, 6.434, 13.128], [4.022, 2.41, 17.201], [2.858, 0.998, 14.812], [4.278, 7.162, 15.536], [6.515, 6.361, 16.621], [1.702, 2.703, 18.325], [1.268, 6.155, 14.46], [9.731, 3.126, 16.681]]}, "run_times": ["melt and quench of 2 cells with the learned potential PET-MAD, 64 runs (154 atoms): 2,157 to 5,452 s each on 4 vCPUs (AMD EPYC, Intel Xeon).", "r²SCAN relaxation, 128 runs (154 atoms): 102 to 802 s each on 16 vCPUs (AMD EPYC, Intel Xeon).", "HSE06 single point, 4 runs (154 atoms): 323 to 417 s each on 16 vCPUs (AMD EPYC)."]}